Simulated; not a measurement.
{"formula": "YbFe2", "space_group": "Fd-3m", "property": "Bader charges", "method": {"name": "r²SCAN, with Bader's analysis of the density", "program": "our DFT code", "known_error": "In our tests on over 100 crystals, our DFT code's and VASP's mean charges of an element differed by 0.01 e in the median, and by about 0.3 e at most, in perchlorates, where our DFT code's match a calculation with all the electrons."}, "notes": ["A Bader charge is not an oxidation state: in a salt it's usually smaller, and in an alloy it also counts how the atoms share the space.", "Our own script averages the atoms' charges, and gives any maximum of the density on a bond between two like atoms of a non-metal or metalloid to those atoms.", "Electrons between the atoms, as in an electride, count as an atom's unless the density has a maximum there.", "The values leave out spin–orbit coupling.", "The remaining notes are on the crystal's structure and ground state.", "A real form can lie above another if it is made at high pressure or temperature. DFT can also misrank two forms, as r²SCAN puts rutile above anatase, and hcp Co above bcc.", "r²SCAN binds trivalent Yb too weakly, by about 0.6 eV for each Yb atom beyond its usual error, and divalent YbCl₂ by 0.4, in our tests against measurement. It also puts Yb's filled 4f levels too high, which narrows the gap of a compound of divalent Yb or closes it. r²SCAN puts the magnetic metals Cr, Fe and Co too low in energy beside many of their compounds, so one that has been made can seem unstable, most of all where that element is among its competing phases.", "r²SCAN can give a metal moments that are too large, or that the real one lacks, and can choose the wrong order."], "caution": "The crystal's structure or ground state is in some doubt; see the notes after the results.", "structure": {"origin_choice": 2, "cell": {"a": 7.363}, "sites": [["Yb", "8a", 0.125, 0.125, 0.125], ["Fe", "16d", 0.5, 0.5, 0.5]], "relaxed_in": "r²SCAN", "starting_structure": "a calculated one from the Materials Project"}, "values": {"mean_charges_e": {"Yb": 1.16, "Fe": -0.58}, "mean_basin_volumes_Å3": {"Yb": 15.7, "Fe": 17.1}}, "ground_state": {"method": "r²SCAN", "program": "our DFT code", "energy_above_hull_meV_per_atom": 166, "magnetic_order": "antiferromagnetic"}, "notes_on_the_results": {"notes": ["The remaining notes are on the crystal's structure and ground state.", "Another structure of this formula, one from the Materials Project in space group P6_3/mmc, lies 39 meV per atom below the crystal.", "In its magnetic order, a distortion strains the crystal by up to 1.1% and shifts atoms by up to 0.09 Å, which is averaged out in the structure that is given.", "Spin–orbit coupling takes the ground state's density of states at the Fermi level from 1.00 to 1.42 per eV per atom. So large a change may come from a sharp peak, and is then unreliable."]}, "run_times": {"this_property": ["Our DFT code, r²SCAN single point with Bader charges (12 atoms, 512 k-points, spin-polarised): 3.1 min on 16 vCPUs (Intel Xeon)."]}}